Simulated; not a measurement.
{"property": "XPS core-level shifts at a defect", "host": "monoclinic HfO₂", "formula": "HfO2", "space_group": "P2_1/c", "defect": "Lu on a site of Hf next to an interstitial F", "symbol": "Lu_Hf–F_i(-2)", "charge": -2, "series": ["Core-level shifts of Lu in monoclinic HfO₂", "Core-level shifts of F in monoclinic HfO₂", "Core-level shifts of the host's atoms around a guest on a site of Hf next to an interstitial F in monoclinic HfO₂"], "method": "Every value is calculated by DFT, and not measured, in the plane-wave PAW program VASP 6.6.1. The cell has 144 sites, on a lattice from r²SCAN in our DFT code, with one mean-value k-point, a cutoff of 410 eV, a finer grid for the density than usual and the PAW files F, Hf_sv_GW, Lu and O. The start is the lowest state of this charge in an earlier search of many sites, shapes and spins, in r²SCAN and HSE06. Its relaxation is in the meta-GGA r²SCAN, as a closed shell. That state's bonds, charges and core levels are used to choose at most three atoms, within 5.5 Å of the defect. On that structure, r²SCAN, the screened hybrid HSE06 and the GGA PBEsol give each one's binding energy as the difference of two total energies (ΔSCF), without and with a whole core hole. Its electron leaves the cell, the valence electrons relax, and the atoms and the other core electrons are held. The hole has no spin, and there is no spin–orbit coupling. Such an energy holds a constant of the PAW file, so only its shift is given, from a reference in the same supercell. Our own code aligns each cell with the perfect one by its far atoms' core levels, and takes out the potential of a charged defect's images, as Kumagai and Oba's point charges (Phys. Rev. B 89, 195205) in the crystal's calculated static permittivity. Bader charges are from critic2, with the smooth valence density summed in the whole density's basins, so they can differ from all-electron ones. The warm-ups start from neutral atoms' density, which in a charged cell draws a harmless warning from VASP's mixer (BRMIX).", "definitions": "A positive shift is to a higher binding energy. It's that between two peaks of one sample, with one Fermi level, in the limit of few defects. A defect that moves the Fermi level also moves all the peaks together, which isn't counted. A charged defect's own potential is counted, with no screening by free carriers or by a nearby defect of the other sign. The initial-state part is from the Kohn–Sham core level in the ground state, and the screening part is the rest, which is negative where the electrons screen the hole better than at the reference. The final state is the one that an SCF with a closed shell reached, and there are no satellites, widths or intensities. Few atoms lie beside a dilute defect, so a shift doesn't show that its peak could be seen. A small v is a vacancy.", "lab_check": "This method missed its lab check, whose mark was a mean miss of 25%. On 36 shifts of a host's atom with one or two known bonds changed, r²SCAN's mean miss was 0.63 eV, or 56% of the measured shifts' mean size (59% in HSE06 and 52% in PBEsol). Of the 34 that were measured at 0.3 eV or more, it gave 33 the right sign and 1 almost no shift, but it gave the smaller shift of Si–H in silicon the wrong sign. All are lines of O, C, Si, Ge or As, so no metal's line was checked, and none was measured at a lone defect in a bulk crystal. They are of the same bond at a surface, at an interface or in a film, where its strain, screening and charge differ. Our shift was too large in 13 of the 14 where our defect was charged (mostly O–H), and too small in 15 of the 22 where it was neutral. On 6 shifts between two forms of a guest, mostly in heavily doped or implanted samples, r²SCAN's mean miss was 2.55 eV (89%), with every sign right. Most of that miss is from two shifts in SiO₂ between forms of opposite charge, which it made about 2.5 times too large.", "known_error": "In our tests in r²SCAN, a cell about twice as large moved 35 shifts at 16 charged defects by a mean 0.02 eV (1.5% of their mean size) and at most 0.08, and 12 shifts at 6 neutral ones by a mean 0.04 eV (6%) and at most 0.15, at a deep defect in silicon. A cutoff of 600 eV with harder PAW files for the light elements moved 20 shifts by a mean 0.01 eV (0.7%). Like atoms' core levels in the perfect cells differ by up to 0.04 eV, and mostly by under 0.01, so a shift of under 0.1 eV means little. Searching 61 defects again, with three times the random moves, found a lower state at 7 of their 183 stable charges (4%).", "lines": [{"line": "Lu 4d", "atom": "Lu1", "which": "the defect's own Lu", "neighbours_in_r²SCAN": "7 O at 2.17 to 2.41 Å and 1 F at 2.44 Å", "Bader_charge_in_r²SCAN_e": 2.22, "against": "the line of Lu_Hf(-1) in the same crystal", "shift_eV": {"r²SCAN": 0.11, "HSE06": 0.11, "PBEsol": 0.08}, "agreement_between_methods": "The three methods don't settle the sign, as at least one is within 0.1 eV of zero. They span 0.03 eV.", "parts_in_r²SCAN_eV": {"initial_state": 0.05, "screening": 0.06}, "alignment_and_images_included_in_r²SCAN_eV": -0.12, "reference_sites_in_r²SCAN": [{"neighbours": "7 O at 2.14 to 2.33 Å", "Bader_charge_e": 2.2}]}, {"line": "F 1s", "atom": "F2", "which": "the defect's own F", "neighbours_in_r²SCAN": "2 Hf at 2.18 to 2.26 Å, 7 O at 2.31 to 2.79 Å and 1 Lu at 2.44 Å", "Bader_charge_in_r²SCAN_e": -0.8, "against": "the line of F_O(+1) in the same crystal", "shift_eV": {"r²SCAN": -2.35, "HSE06": -2.4, "PBEsol": -2.23}, "agreement_between_methods": "The three methods agree on the sign. They span 0.17 eV, or 7% of their mean size.", "parts_in_r²SCAN_eV": {"initial_state": -2.19, "screening": -0.16}, "alignment_and_images_included_in_r²SCAN_eV": -0.57, "reference_sites_in_r²SCAN": [{"neighbours": "3 Hf at 2.15 to 2.28 Å and 6 O at 2.48 to 2.77 Å", "Bader_charge_e": -0.79}]}, {"line": "O 1s", "atom": "O6", "which": "the O whose bonds the defect changes most, or one of several such, which is on or near a site of its own, 2.2 Å from the nearest part of the defect", "neighbours_in_r²SCAN": "2 Hf at 2.00 to 2.08 Å, 1 Lu at 2.22 Å, 1 F at 2.31 Å and 1 O at 2.43 Å", "Bader_charge_in_r²SCAN_e": -1.29, "against": "the line of O on the same kind of site in the perfect crystal", "shift_eV": {"r²SCAN": -1.09, "HSE06": -1.11, "PBEsol": -1.02}, "shift_from_the_mean_line_of_all_its_sites_eV": {"r²SCAN": -1.33, "HSE06": -1.37, "PBEsol": -1.26}, "agreement_between_methods": "The three methods agree on the sign. They span 0.09 eV, or 8% of their mean size.", "parts_in_r²SCAN_eV": {"initial_state": -1.08, "screening": -0.01}, "alignment_and_images_included_in_r²SCAN_eV": -0.38, "reference_sites_in_r²SCAN": [{"share": 0.5, "neighbours": "4 Hf at 2.14 to 2.25 Å", "Bader_charge_e": -1.36, "shift_from_the_mean_eV": 0.24}, {"is_this_atom's": true, "share": 0.5, "neighbours": "3 Hf at 2.04 to 2.14 Å", "Bader_charge_e": -1.3, "shift_from_the_mean_eV": -0.24}]}], "structure_in_r²SCAN": {"shape": "One Lu lies on a 7-fold site of Hf, with 7 O at 2.17 to 2.41 Å and 1 F at 2.44 Å. One F lies between the sites, with 2 Hf at 2.18 to 2.26 Å, 7 O at 2.31 to 2.79 Å and 1 Lu at 2.44 Å. Those two atoms are 2.44 Å apart.", "largest_force_eV_per_Å": 0.02, "triplet_above_the_closed_shell_at_this_structure_and_k_point_eV": 4.67, "nearest_and_most_shifted_atoms": {"columns": "atom, x, y and z (Å from the defect's middle), Bader charge (e), and initial-state shift (eV; F 1s, Hf 4f, Lu 4d and O 1s) from its own site in the perfect crystal, or for one of the defect's own atoms from its reference", "rows": ["Lu1 -1.098 -0.163 0.506 +2.22 +0.05", "F2 1.098 0.163 -0.506 -0.80 -2.19", "O3 -0.129 -1.989 -0.165 -1.29 -0.87", "Hf4 2.056 0.189 -2.459 +2.67 -0.28", "O5 -0.388 -0.936 2.456 -1.31 -0.62", "O6 0.287 1.394 1.273 -1.29 -1.08", "O7 -1.875 1.318 -0.966 -1.38 -0.55", "Hf8 1.606 2.290 0.060 +2.66 -0.36", "O9 -2.808 -1.378 1.539 -1.37 -0.62", "O10 1.041 1.943 -2.024 -1.29 -0.59", "O11 -2.399 1.355 1.755 -1.35 -0.56", "O12 2.845 -1.351 -1.137 -1.34 -0.50", "O13 -2.391 -1.309 -1.174 -1.37 -0.60", "O14 3.308 1.248 -0.899 -1.35 -0.53", "O15 0.357 -0.901 -2.801 -1.30 -0.30", "O16 2.313 -1.359 1.490 -1.36 -0.42"]}, "references": {"F_O(+1)": "One F lies on a 3-fold site of O, with 3 Hf at 2.15 to 2.28 Å and 6 O at 2.48 to 2.77 Å. The site of O that holds F is of kind 2 of 2, which has 3 Hf at 2.04 to 2.14 Å in the perfect crystal.", "Lu_Hf(-1)": "One Lu lies on a 7-fold site of Hf, with 7 O at 2.14 to 2.33 Å."}, "primitive_cell_Å": ["5.1136 0.0000 -0.0068", "0.0000 5.1816 0.0000", "-0.8647 0.0000 5.2237"], "supercell_matrix": [[-1, 2, -1], [1, 2, 1], [2, -1, -1]], "nearest_image_Å": 12.4}, "run_times": ["r²SCAN relaxation in VASP, with core levels and a triplet's single point, 3 runs (144 to 145 atoms): 766 to 1,594 s each on 16 vCPUs (AMD EPYC).", "r²SCAN relaxation of the perfect cell in VASP, with core levels (144 atoms): 401 s on 16 vCPUs (AMD EPYC).", "r²SCAN single point in VASP, and its Bader charges in critic2, 4 runs (144 to 145 atoms): 366 to 610 s each on 16 vCPUs (AMD EPYC, Intel Xeon).", "r²SCAN single points without a core hole and with each, in VASP, from a semilocal warm-up, 4 runs (144 to 145 atoms): 464 to 1,522 s each on 16 vCPUs (AMD EPYC, Intel Xeon).", "HSE06 single point without a core hole, in VASP, from a semilocal warm-up, 4 runs (144 to 145 atoms): 1,410 to 2,098 s each on 16 vCPUs (AMD EPYC).", "HSE06 single point with a core hole, in VASP, from a semilocal warm-up, 7 runs (144 to 145 atoms): 1,078 to 2,860 s each on 16 vCPUs (AMD EPYC, Intel Xeon).", "PBEsol single points without a core hole and with each, in VASP, from a semilocal warm-up, 4 runs (144 to 145 atoms): 216 to 1,019 s each on 16 vCPUs (AMD EPYC, Intel Xeon).", "PBEsol single point without a core hole, in VASP, from a semilocal warm-up (144 atoms): 178 s on 16 vCPUs (AMD EPYC)."]}